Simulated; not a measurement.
{"formula": "C16H14FeN5O3S", "space_group": "P-1", "property": "relaxed structure and formation energy", "method": {"name": "r²SCAN+rVV10", "program": "dft", "known_error": "On molecular and organic crystals with hydrogen in our tests, none with a Hubbard U, it put 14 formation energies 0.1 eV per atom below their measured enthalpies, and made volumes 5% too small, on average. Its competing phases and elements may have used any of our builds. Put on one zero, their energies agreed within 0.13 meV per atom in nine of ten, but about one magnetic run in fifty ended in another state."}, "notes": ["The hull is built from a list of measured and predicted phases of these elements, in the same method. Most of those were relaxed by a learned potential and then loosely by DFT, which in a few left the potential's cell as it was.", "In our tests the cohesive energies of 22 transition metals missed by 0.4 eV per atom on average, and a compound carries its elements' errors in proportion.", "The formation energy leaves out zero-point energy, which matters with so much hydrogen, and in our tests those of compounds rich in N–H bonds lay 0.06 to 0.19 eV per atom below their measured enthalpies.", "The cohesive energy is relative to free atoms, and not to free molecules.", "An organic compound can lie far above the hull and still keep, since its bonds change only over high barriers.", "The groups are judged by their atoms' distances, and leave out bonds to metals.", "A label such as C1 counts that element's sites, in the structure's order.", "Our list of phases has no other structure of this formula, so none was compared.", "Without a U, the gap in r²SCAN+rVV10 of a compound with moments on an open d shell can be several times too narrow.", "r²SCAN+rVV10 can choose the wrong magnetic order, or give one to a crystal that really has none."], "structure": {"cell": {"a": 8.081, "b": 10.601, "c": 10.795, "alpha": 66.33, "beta": 79.89, "gamma": 89.94}, "sites": [["Fe", "2i", 0.225, 0.2654, 0.4264], ["C", "2i", -0.0102, 0.2059, 0.8181], ["C", "2i", 0.0085, 0.4215, 0.8421], ["C", "2i", 0.0606, 0.6613, 0.2111], ["C", "2i", 0.1104, 0.1573, 0.8994], ["C", "2i", 0.1302, 0.3734, 0.9225], ["C", "2i", 0.1828, 0.2406, 0.9512], ["C", "2i", 0.1971, 0.8477, 0.8209], ["C", "2i", 0.191, 0.7822, 0.733], ["C", "2i", 0.3173, 0.1822, 0.0316], ["C", "2i", 0.3303, 0.8321, 0.8905], ["C", "2i", 0.3176, 0.6988, 0.7154], ["C", "2i", 0.4128, 0.3297, 0.6161], ["C", "2i", 0.4441, 0.1214, 0.6299], ["C", "2i", 0.4589, 0.7504, 0.8711], ["C", "2i", 0.4524, 0.6811, 0.7843], ["C", "2i", 0.4885, 0.7306, 0.2886], ["O", "2i", 0.093, 0.6391, 0.5135], ["O", "2i", 0.163, 0.025, 0.3818], ["O", "2i", 0.3465, 0.0593, 0.0674], ["N", "2i", 0.047, 0.334, 0.4661], ["N", "2i", 0.2033, 0.1194, 0.4034], ["N", "2i", 0.3708, 0.2357, 0.5661], ["N", "2i", 0.4059, 0.2731, 0.0591], ["N", "2i", 0.4705, 0.8618, 0.2815], ["H", "2i", 0.0317, 0.4754, 0.1799], ["H", "2i", 0.0646, 0.8594, 0.2226], ["H", "2i", 0.0971, 0.9116, 0.8352], ["H", "2i", 0.0877, 0.7957, 0.678], ["H", "2i", 0.1527, 0.6215, 0.2764], ["H", "2i", 0.1531, 0.0549, 0.923], ["H", "2i", 0.1817, 0.4421, 0.9607], ["H", "2i", 0.3358, 0.8833, 0.9589], ["H", "2i", 0.3135, 0.6468, 0.6477], ["H", "2i", 0.356, 0.364, 0.0471], ["H", "2i", 0.3672, 0.4313, 0.5821], ["H", "2i", 0.4351, 0.0273, 0.6149], ["H", "2i", 0.4169, 0.939, 0.2098], ["H", "2i", 0.4343, 0.6923, 0.225], ["S", "2i", 0.3872, 0.4265, 0.2358]], "relaxed_in": "r²SCAN+rVV10", "before_relaxation": {"source": "a measured one from the Crystallography Open Database", "space_group": "P-1", "cell": {"a": 8.409, "b": 10.383, "c": 11.207, "alpha": 68.4, "beta": 82.45, "gamma": 89.62}, "sites": [["Fe", "2i", 0.2312, 0.254, 0.4317], ["C", "2i", 0.0036, 0.198, 0.8258], ["C", "2i", 0.0163, 0.4208, 0.8391], ["C", "2i", 0.0476, 0.67, 0.2067], ["C", "2i", 0.1242, 0.1563, 0.9039], ["C", "2i", 0.1372, 0.3797, 0.9166], ["C", "2i", 0.1913, 0.2465, 0.9497], ["C", "2i", 0.2003, 0.8196, 0.8358], ["C", "2i", 0.2071, 0.7705, 0.7366], ["C", "2i", 0.323, 0.1964, 0.0304], ["C", "2i", 0.3277, 0.7995, 0.9063], ["C", "2i", 0.3368, 0.7025, 0.7073], ["C", "2i", 0.4185, 0.319, 0.6183], ["C", "2i", 0.4308, 0.1054, 0.6416], ["C", "2i", 0.4588, 0.7323, 0.8768], ["C", "2i", 0.466, 0.6807, 0.7785], ["C", "2i", 0.4914, 0.7417, 0.2868], ["O", "2i", 0.0744, 0.6488, 0.5134], ["O", "2i", 0.1556, 0.0112, 0.3885], ["O", "2i", 0.3523, 0.0744, 0.0717], ["N", "2i", 0.0585, 0.3237, 0.4683], ["N", "2i", 0.2059, 0.1055, 0.4079], ["N", "2i", 0.3703, 0.2205, 0.5733], ["N", "2i", 0.4099, 0.2913, 0.0499], ["N", "2i", 0.4845, 0.8754, 0.2737], ["H", "2i", 0.0213, 0.4902, 0.1818], ["H", "2i", 0.042, 0.8637, 0.2042], ["H", "2i", 0.1113, 0.8657, 0.855], ["H", "2i", 0.1219, 0.784, 0.6888], ["H", "2i", 0.1268, 0.6414, 0.2604], ["H", "2i", 0.16, 0.0667, 0.9253], ["H", "2i", 0.182, 0.4418, 0.9464], ["H", "2i", 0.3243, 0.8316, 0.9739], ["H", "2i", 0.3393, 0.6705, 0.6397], ["H", "2i", 0.3844, 0.376, 0.0147], ["H", "2i", 0.393, 0.4118, 0.5882], ["H", "2i", 0.4167, 0.021, 0.6324], ["H", "2i", 0.4341, 0.9377, 0.2198], ["H", "2i", 0.4434, 0.6993, 0.2396], ["S", "2i", 0.3698, 0.4164, 0.2524]]}}, "values": {"formation_energy_eV_per_atom": -0.097, "energy_above_hull_meV_per_atom": 296, "cohesive_energy_eV_per_atom": 5.01, "band_gap_eV": 2.04, "gap_is_direct": true, "least_direct_gap_eV": 2.04, "density_g_per_cm3": 1.65, "volume_Å3_per_atom": 10.39, "magnetic_order": "antiferromagnetic", "kind_of_order_is_decided_in_this_method": true, "net_moment_μB_per_formula_unit": 0.0, "covalent_groups_of_non_metals_per_formula_unit": {"C13H10NOS": 1, "C3H4N2": 1, "NO": 2}, "dimensions_of_bonding": 0, "is_polar": false, "nearest_neighbours_Å": {"N–H": 1.01, "C–H": 1.08, "O–N": 1.17, "C–O": 1.24, "C–N": 1.33, "C–C": 1.36, "Fe–N": 1.68, "C–S": 1.77}, "neighbours": {"Fe": "3 N (2 at 1.68 and 1 at 2.00 Å, the nearest two 117° apart) and 1 S at 2.26 Å [FeN₃S tetrahedron, uneven bonds, angles 101 to 117°]", "C1, C2, C3, C4, C5, C7, C8, C10 and C11": "1 H at 1.08 to 1.09 Å and 2 C at 1.39 to 1.40 Å (C–C–C 120 to 121°)", "C6": "3 C (2 at 1.40 and 1 at 1.49 Å)", "C9": "1 O at 1.24 Å, 1 N at 1.35 Å and 1 C at 1.49 Å", "C12 and C16": "1 H at 1.08 Å, 1 C at 1.36 Å and 1 N at 1.37 to 1.38 Å (C–C–N 106 to 109°)", "C13": "1 H at 1.08 Å and 2 N at 1.33 and 1.34 Å (N–C–N 110°)", "C14": "2 C at 1.39 and 1.41 Å and 1 N at 1.40 Å", "C15": "2 C at 1.40 and 1.41 Å (119° apart) and 1 S at 1.77 Å", "O1 and O2": "1 N at 1.17 Å", "O3": "1 C at 1.24 Å", "N1 and N2": "1 O at 1.17 Å and 1 Fe at 1.68 Å (O–N–Fe 165 to 169°)", "N3": "2 C at 1.33 and 1.38 Å (107° apart) and 1 Fe at 2.00 Å", "N4 and N5": "1 H at 1.01 to 1.03 Å and 2 C at 1.34 to 1.40 Å (C–N–C 108 to 129°)", "H1, H2, H3, H4, H5, H6, H7, H8, H9, H11, H12 and H14": "1 C at 1.08 to 1.09 Å", "H10": "1 N at 1.01 Å, facing 1 S at 2.43 Å (N–H···S 111°)", "H13": "1 N at 1.03 Å, facing 1 O at 1.74 Å (N–H···O 170°)", "S": "1 C at 1.77 Å and 1 Fe at 2.26 Å (C–S–Fe 97°)"}, "lowest_mixture_of_other_formulas": [{"formula": "C", "share_of_atoms": 0.361}, {"formula": "NH4CH2O2N", "space_group": "Ibam", "share_of_atoms": 0.321, "formation_energy_eV_per_atom": -0.731, "structure_is_from": "the Materials Project"}, {"formula": "NH3", "space_group": "P2_13", "share_of_atoms": 0.142, "formation_energy_eV_per_atom": -0.365, "structure_is_from": "the Materials Project"}, {"formula": "NH4FeS2", "space_group": "C2/m", "share_of_atoms": 0.1, "formation_energy_eV_per_atom": -0.474, "structure_is_from": "our own calculations"}, {"formula": "C3H6N6", "space_group": "P2_1/c", "share_of_atoms": 0.047, "formation_energy_eV_per_atom": -0.23}, {"formula": "Fe3O4", "space_group": "Fd-3m", "share_of_atoms": 0.029, "formation_energy_eV_per_atom": -1.677, "structure_is_from": "the Materials Project"}], "energy_above_that_mixture_meV_per_atom": 296}, "measured": ["Measured at 295 K: a = 8.409 Å, b = 10.383 Å, c = 11.207 Å, α = 68.40°, β = 82.45° and γ = 89.62° (Tsai and Liaw, Inorganic Chemistry, 2006; COD 4332819). The relaxed volume is 7.7% smaller. In the measured cell, the relaxed fractional coordinates put the farthest atom 0.51 Å from its measured place. One C atom's nearest N in the measured crystal lies at 1.33 Å, and in the relaxed one those two lie 1.35 Å apart. Either the calculation or the measurement may be at fault, since published coordinates are often much less sure than the cell."], "notes_on_the_results": {"notes": ["DFT reaches this structure both by itself and after a learned potential has taken the relaxation's first steps. No distortion of lower symmetry was looked for, except any that an order of spins or orbitals brings, so the crystal may be unstable against one.", "Its volume ends 8% smaller than in the measured structure from which it began. The calculation leaves out thermal and zero-point expansion.", "The strongest bonds, judged by their lengths, form separate FeC₁₆O₃N₅H₁₄S groups, and the shortest contact between those is O–H at 1.74 Å. Between atoms other than H it is O–N at 2.77 Å.", "The formation energy is relative to ferromagnetic bcc Fe, graphite, O₂ molecules, N₂ molecules, H₂ molecules and orthorhombic S₈.", "The band gap is direct, at the zone-boundary point k = (0.5, 0, 0). The valence bands are as high at a point near k = (−0.46, 0.29, 0.34), to within 0.01 eV. Here k is in the reciprocal axes of the conventional cell."]}, "run_times": {"relaxation_and_ground_state": ["The learned potential PET-OMat, first guess at the structure, which DFT may not use (80 atoms): 42 s on 4 vCPUs (AMD EPYC).", "r²SCAN+rVV10 single point, 31 runs: from 7 s (80 atoms, 8 k-points, light settings) to 2.2 min (160 atoms, 30 k-points, spin-polarised, light settings) on 16 vCPUs, summing to 16 min.", "r²SCAN+rVV10 relaxation, 12 runs: from 18 s (80 atoms, 8 k-points, spin-polarised, 2 steps) to 5.0 min (160 atoms, 8 k-points, spin-polarised, 21 steps) on 16 vCPUs, summing to 20 min.", "r²SCAN+rVV10 single point with band energies, 3 runs (80 atoms, 60 k-points, spin-polarised): from 1.7 min (bands at 70 k-points) to 2.7 min (bands at 15 k-points) on 16 vCPUs, summing to 6.9 min.", "Together these used 11 vCPU-hours."]}}